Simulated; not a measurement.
{"series": "The cleavage of 1T-PtSe2", "what_changes": "the plane", "about": "These values are gathered from the members' own records, and the series may have further members that aren't given here. A pair of members is compared in the methods that have both. The methods disagree on it if two put it in opposite orders, each by more than any stated margin, and it's otherwise too close to tell if one is within that margin. Signs are counted likewise. A percentage is null where the mean size is within the margin. Agreement between methods doesn't show that they're right.", "quantities": [{"quantity": "the lowest relaxed work of separation, in J/m²", "methods_and_checks": ["The work of separation is the energy to part the crystal at a cut, per unit area, and so is the sum of the two new faces' energies. The rigid one moves the two sides apart with no atom relaxed, and the traction is its slope with the opening. r²SCAN+rVV10 relaxed a member in VASP 6.6.1 (a patched build), and any other functional is a single point on its structures, strained to its own lattice but for HSE06 and r²SCAN+rVV10. The main method missed its check against published measurements, most of them taken from abstracts or at second hand: Griffith's toughness was off by 64% (1.3 MPa√m) at the median of 12 measured planes of metallic crystals, and too low in 9, as plastic flow adds to the real one, and the order was right in 60% of the pairs whose measurements differ by over 30%. The plane of lowest toughness was one that is seen to cleave most readily in 36 of 47 crystals. "], "members": [{"member": "(0 0 0 1)", "r2SCAN+rVV10": 0.382, "rev-vdW-DF2": 0.362, "optB88-vdW": 0.398}, {"member": "(1 0 -1 0)", "note": "optB88-vdW gave no result in the wider cell. Its run crashed, or ran out of time or memory. ", "r2SCAN+rVV10": 2.01, "rev-vdW-DF2": 1.81}], "agreement": {"margin": 0.03, "all methods": {"on_each_member's_sign": {"agree": 2, "disagree": 0}, "on_each_pair's_order": {"agree": 1, "disagree": 0}}, "rev-vdW-DF2 against r2SCAN+rVV10": {"on_each_member's_sign": {"agree": 2, "disagree": 0}, "on_each_pair's_order": {"agree": 1, "disagree": 0}, "mean_difference": -0.11, "mean_absolute_difference_as_percent_of_the_mean_size": 9.2, "mean_absolute_difference_in_changes_between_members_as_percent_of_their_mean_size": 11.1}}}, {"quantity": "the rigid work of separation, in J/m²", "methods_and_checks": ["The work of separation is the energy to part the crystal at a cut, per unit area, and so is the sum of the two new faces' energies. The rigid one moves the two sides apart with no atom relaxed, and the traction is its slope with the opening. r²SCAN+rVV10 relaxed a member in VASP 6.6.1 (a patched build), and any other functional is a single point on its structures, strained to its own lattice but for HSE06 and r²SCAN+rVV10. The main method missed its check against published measurements, most of them taken from abstracts or at second hand: Griffith's toughness was off by 64% (1.3 MPa√m) at the median of 12 measured planes of metallic crystals, and too low in 9, as plastic flow adds to the real one, and the order was right in 60% of the pairs whose measurements differ by over 30%. The plane of lowest toughness was one that is seen to cleave most readily in 36 of 47 crystals. "], "members": [{"member": "(0 0 0 1)", "r2SCAN+rVV10": 0.385, "rev-vdW-DF2": 0.369, "optB88-vdW": 0.403}, {"member": "(1 0 -1 0)", "note": "optB88-vdW gave no result in the wider cell. Its run crashed, or ran out of time or memory. ", "r2SCAN+rVV10": 2.38, "rev-vdW-DF2": 2.06, "optB88-vdW": 2.07}], "agreement": {"margin": 0.03, "all methods": {"on_each_member's_sign": {"agree": 2, "disagree": 0}, "on_each_pair's_order": {"agree": 1, "disagree": 0}}, "rev-vdW-DF2 against r2SCAN+rVV10": {"on_each_member's_sign": {"agree": 2, "disagree": 0}, "on_each_pair's_order": {"agree": 1, "disagree": 0}, "mean_difference": -0.168, "mean_absolute_difference_as_percent_of_the_mean_size": 12.2, "mean_absolute_difference_in_changes_between_members_as_percent_of_their_mean_size": 15.2}, "optB88-vdW against r2SCAN+rVV10": {"on_each_member's_sign": {"agree": 2, "disagree": 0}, "on_each_pair's_order": {"agree": 1, "disagree": 0}, "mean_difference": -0.146, "mean_absolute_difference_as_percent_of_the_mean_size": 11.9, "mean_absolute_difference_in_changes_between_members_as_percent_of_their_mean_size": 16.4}}}, {"quantity": "the peak of the rigid traction, in GPa", "methods_and_checks": ["The work of separation is the energy to part the crystal at a cut, per unit area, and so is the sum of the two new faces' energies. The rigid one moves the two sides apart with no atom relaxed, and the traction is its slope with the opening. r²SCAN+rVV10 relaxed a member in VASP 6.6.1 (a patched build), and any other functional is a single point on its structures, strained to its own lattice but for HSE06 and r²SCAN+rVV10. The main method missed its check against published measurements, most of them taken from abstracts or at second hand: Griffith's toughness was off by 64% (1.3 MPa√m) at the median of 12 measured planes of metallic crystals, and too low in 9, as plastic flow adds to the real one, and the order was right in 60% of the pairs whose measurements differ by over 30%. The plane of lowest toughness was one that is seen to cleave most readily in 36 of 47 crystals. "], "members": [{"member": "(0 0 0 1)", "r2SCAN+rVV10": 1.54, "rev-vdW-DF2": 1.5, "optB88-vdW": 1.54}, {"member": "(1 0 -1 0)", "note": "optB88-vdW gave no result in the wider cell. Its run crashed, or ran out of time or memory. ", "r2SCAN+rVV10": 19.6, "rev-vdW-DF2": 17.5, "optB88-vdW": 16.7}], "agreement": {"margin": 0.3, "all methods": {"on_each_member's_sign": {"agree": 2, "disagree": 0}, "on_each_pair's_order": {"agree": 1, "disagree": 0}}, "rev-vdW-DF2 against r2SCAN+rVV10": {"on_each_member's_sign": {"agree": 2, "disagree": 0}, "on_each_pair's_order": {"agree": 1, "disagree": 0}, "mean_difference": -1.07, "mean_absolute_difference_as_percent_of_the_mean_size": 10.1, "mean_absolute_difference_in_changes_between_members_as_percent_of_their_mean_size": 11.4}, "optB88-vdW against r2SCAN+rVV10": {"on_each_member's_sign": {"agree": 2, "disagree": 0}, "on_each_pair's_order": {"agree": 1, "disagree": 0}, "mean_difference": -1.45, "mean_absolute_difference_as_percent_of_the_mean_size": 13.7, "mean_absolute_difference_in_changes_between_members_as_percent_of_their_mean_size": 16.1}}}, {"quantity": "Griffith's toughness at its least, in MPa√m", "methods_and_checks": ["The work of separation is the energy to part the crystal at a cut, per unit area, and so is the sum of the two new faces' energies. The rigid one moves the two sides apart with no atom relaxed, and the traction is its slope with the opening. r²SCAN+rVV10 relaxed a member in VASP 6.6.1 (a patched build), and any other functional is a single point on its structures, strained to its own lattice but for HSE06 and r²SCAN+rVV10. The main method missed its check against published measurements, most of them taken from abstracts or at second hand: Griffith's toughness was off by 64% (1.3 MPa√m) at the median of 12 measured planes of metallic crystals, and too low in 9, as plastic flow adds to the real one, and the order was right in 60% of the pairs whose measurements differ by over 30%. The plane of lowest toughness was one that is seen to cleave most readily in 36 of 47 crystals. "], "members": [{"member": "(0 0 0 1)", "r2SCAN+rVV10": 0.106}, {"member": "(1 0 -1 0)", "note": "optB88-vdW gave no result in the wider cell. Its run crashed, or ran out of time or memory. ", "r2SCAN+rVV10": 0.421}]}]}